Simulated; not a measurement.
{"formula": "Bi14Mo5O36", "space_group": "C2", "property": "point defect", "of": {"defect": "Pb on Bi's site", "site": ["Bi", "4c", 0.2414, 0.0032, 0.8111]}, "method": {"name": "HSE06 supercell at one k-point, with the atoms held where r²SCAN left them after a search in PBEsol, and corrected for its size", "program": "VASP 6.6.1, with our DFT code for the band gap and the permittivities, and pydefect 0.10.1 for the correction", "known_error": "Only two deep acceptors' levels were checked, which were 0.06 and 0.13 eV deeper than measured."}, "notes": ["Spin–orbit coupling is left out, and could move a level in the 6p shell of Pb by half an eV or more, though hardly one in its 6s shell.", "Only the nearest neighbours are listed, so longer bonds may be left out.", "In such a compound of Bi and Mo, HSE06's gap may be too wide as well as too narrow, and the levels' depths err with it."], "caution": "Some of these results are doubtful; see the notes after them.", "structure": {"cell": {"a": 34.482, "b": 5.665, "c": 8.664, "beta": 99.48}, "sites": [["Bi", "4c", 0.0263, 0, 0.327], ["Bi", "4c", 0.0518, 0.5, 0.6067], ["Bi", "4c", 0.1049, 0.4772, 0.2676], ["Bi", "4c", 0.1301, 0.9735, 0.557], ["Bi", "4c", 0.1805, 0.0077, 0.2252], ["Bi", "4c", 0.2101, 0.5616, 0.5322], ["Bi", "4c", 0.2414, 0.0032, 0.8111], ["Mo", "2a", 0, 0.4906, 0], ["Mo", "4c", 0.0813, 0.9862, 0.94], ["Mo", "4c", 0.1611, 0.5157, 0.9007], ["O", "2b", 0, 0.2136, 0.5], ["O", "2b", 0, 0.7106, 0.5], ["O", "4c", 0.0137, 0.3199, 0.8451], ["O", "4c", 0.0393, 0.6707, 0.0896], ["O", "4c", 0.0451, 0.8552, 0.7942], ["O", "4c", 0.0683, 0.1389, 0.1049], ["O", "4c", 0.0733, 0.2666, 0.4287], ["O", "4c", 0.0764, 0.7555, 0.4466], ["O", "4c", 0.1052, 0.1895, 0.8351], ["O", "4c", 0.1181, 0.7768, 0.0165], ["O", "4c", 0.1282, 0.6139, 0.7291], ["O", "4c", 0.1497, 0.2128, 0.3777], ["O", "4c", 0.1525, 0.7272, 0.3924], ["O", "4c", 0.1559, 0.3711, 0.0839], ["O", "4c", 0.1918, 0.3157, 0.819], ["O", "4c", 0.195, 0.7467, 0.9577], ["O", "4c", 0.198, 0.9095, 0.6251], ["O", "4c", 0.2317, 0.7313, 0.3422], ["O", "4c", 0.2329, 0.2142, 0.3064]], "relaxed_in": "r²SCAN", "starting_structure": "a calculated one from the Materials Project"}, "values": {"host_band_gap_eV": 3.64, "stable_charges": null, "transition_levels": [{"charges": "+1/-1", "above_valence_band_eV": null, "below_conduction_band_eV": null}]}, "ground_state": {"method": "r²SCAN", "program": "our DFT code", "energy_above_hull_meV_per_atom": 1, "magnetic_order": "none"}, "notes_on_the_results": {"notes": ["Charges from +1 to −1 were calculated, in a supercell of 110 atoms whose images lie 10.4 Å apart. There, at one mean-value k-point, away from Γ, VASP relaxed nine defect structures with PBEsol, and then, with r²SCAN, the best at each charge that the defect held. A relaxation stops, often at its first step in the second functional, once it is predicted to gain under 4 meV more in the first or 8 meV in the second, and that gain is counted. One that runs out of steps may have up to 50 meV left. The size correction (after Kumagai and Oba) uses a static permittivity of 28 to 43 by axis. Of three sites it is on the one that is lowest at a charge of −1, by 0.16 and 0.26 eV in PBEsol. Its other charges were started only there, and on another site its levels may differ. Of the seven sites that Bi has, only three were calculated.", "VASP then ran HSE06 on two of the defect's structures and on the perfect cell, with the atoms held. Those are the states that were stable in r²SCAN or might become so, and the hybrid hasn't tested any other charge. The valence-band top is the perfect cell's highest level, moved by r²SCAN's step from its k-point to the true top, and the gap of 3.6 eV is HSE06's by our DFT code. These values leave out spin–orbit coupling, which narrows the ground state's gap by 0.10 eV.", "The study in r²SCAN has these doubts. At a charge of +1, but for the move of the valence-band top to HSE06's, holes are bound hardly more deeply than in the perfect crystal, if at all, and may lie on the host. So that charge isn't counted. Whether a charge more positive than 0 is stable isn't known, since that turns on an energy that this method can't give. The hybrid ran only on its structures, so a level beside a charge of +1 isn't settled here either.", "As the Fermi level rises through the gap, the defect's charge seems to go from +1 to −1. (+1/−1) isn't settled: at a charge of 0, the search for a trapped hole found only one that has at most a quarter of its orbital on any one atom, and whose depth this method can't give. Such a carrier can still be a small polaron that one atom shares with its neighbours. By r²SCAN or r²SCAN+rVV10, with the self-interaction taken out, most that we examined had over two thirds of their orbital on seven atoms. Whatever that state's energy, the charges +1 and −1 cross 0.79 eV above the valence-band top and 2.85 eV below the conduction-band bottom, so the acceptor level is at least that deep. The charge of +1 may not be stable at all, since the state at a charge of 0 may lie lower.", "Counting from the valence-band top, the study from r²SCAN's energies, in the same gap, has (+1/−1) unsettled at 0.89 eV. Not all of that study's levels are settled.", "At a charge of −1, it has 4 O at 2.21 to 2.56 Å, where Bi had 4 O at 2.08 to 2.47 Å. At a charge of +1, it has 5 O at 2.27 to 2.76 Å, where Bi had 5 O at 2.08 to 2.64 Å, and 2 O atoms have moved 0.7 to 0.9 Å towards the defect's site.", "At a charge of +1, HSE06 leaves a force of 0.7 eV/Å, net of any in the perfect cell, on an atom, so that state might gain up to some tenths of an eV by relaxing.", "The remaining notes are on the crystal's structure and ground state.", "Without spin–orbit coupling, a wide gap in r²SCAN of an oxide of Bi is typically within about 10% of the measured edge of absorption."]}, "run_times": {"this_property": ["Our DFT code, r²SCAN single point (55 atoms, 60 k-points): 52 s on 16 vCPUs (AMD EPYC).", "Our DFT code, HSE06 single point with band energies (55 atoms, 15 k-points, bands at 6 k-points): 11 min on 32 vCPUs (AMD EPYC).", "Our DFT code, r²SCAN single point with band energies (55 atoms, 25 k-points, bands at 4 k-points): 28 s on 16 vCPUs (AMD EPYC).", "Our DFT code, r²SCAN DFPT Γ-point phonons, permittivity and Born charges with their ground state (55 atoms, 25 k-points, further k-points of its own for the field's response): 16 min on 16 vCPUs (AMD EPYC).", "pydefect, finite-size charge corrections, 19 runs: 2 to 9 s each on 4 vCPUs, summing to 74 s.", "Its runs, timed or not, include those on the perfect crystal, and the semilocal search for the defect's structures."]}}